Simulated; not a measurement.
{"formula": "CdSnAsP", "space_group": "I2_12_12_1", "property": "point defect", "of": {"defect": "O on As's site"}, "method": {"name": "HSE06 supercell at one k-point, with the atoms held where r²SCAN+rVV10 left them after a search in PBEsol, and corrected for its size", "program": "VASP 6.6.1, with our DFT code for the band gap and the permittivities, and pydefect 0.10.1 for the correction", "known_error": "Twenty donors' levels were 0.13 eV from measured ones on average, but the eight deeper than 0.1 eV were 0.3 off and the worst 1.2."}, "notes": ["Charges from +1 to −1 were calculated, in a supercell of 48 atoms whose images lie 11.2 Å apart. There, at one mean-value k-point, away from Γ, VASP relaxed nine defect structures with PBEsol, and then, with r²SCAN+rVV10, the best at each charge that the defect held. A relaxation stops, often at its first step in the second functional, once it is predicted to gain under 4 meV more in the first or 8 meV in the second, and that gain is counted. One that runs out of steps may have up to 50 meV left. The size correction (after Kumagai and Oba) uses a static permittivity of 13.5 to 14.3 by axis, from our DFT code's perturbation theory with r²SCAN. That functional gives this crystal a direct gap of only 0.42 eV, so the permittivity is a rough one, from a coarse k-mesh that avoids the points of high symmetry.", "Only the nearest neighbours are listed, so longer bonds may be left out."], "caution": "Some of these results are doubtful; see the notes after them.", "structure": {"cell": {"a": 5.967, "b": 6.04, "c": 11.78}, "sites": [["Cd", "4c", 0, 0.25, 0.1157], ["Sn", "4c", 0, 0.25, 0.6237], ["As", "4a", 0.2479, 0, 0.25], ["P", "4b", 0.25, 0.5122, 0]], "relaxed_in": "r²SCAN+rVV10", "starting_structure": "a calculated one, made by putting other elements into a structure from the Materials Project or the Crystallography Open Database and relaxing it with the learned potential PET-OMat"}, "values": {"host_band_gap_eV": 0.75, "stable_charges": [1, -1], "further_charges_may_be_stable": true, "transition_levels": [{"charges": "+1/-1", "above_valence_band_eV": 0.67, "below_conduction_band_eV": 0.08}]}, "ground_state": {"method": "r²SCAN+rVV10", "program": "our DFT code", "energy_above_hull_meV_per_atom": 4, "magnetic_order": "none"}, "notes_on_the_results": {"notes": ["VASP then ran HSE06 on three of the defect's structures and on the perfect cell, with the atoms held. Those are the states that were stable in r²SCAN or might become so, and the hybrid hasn't tested any other charge. The valence-band top is the perfect cell's highest level, moved by r²SCAN's step from its k-point to the true top, and the gap of 0.7 eV is HSE06's by our DFT code. These values leave out spin–orbit coupling, which narrows the ground state's gap by 0.04 eV.", "As the Fermi level rises through the gap, the defect's charge goes from +1 to −1. (+1/−1) lies 0.67 eV above the valence-band top and 0.08 eV below the conduction-band bottom. It takes more than one electron at once, but there the charge 0 lies 0.08 eV higher by a hydrogen-like estimate, so near that a negative U isn't shown.", "Counting from the valence-band top, the study from r²SCAN+rVV10's energies, in the same gap, has (+1/−1) at 0.59 eV.", "At a charge of +1, it has 2 Sn at 2.17 Å and 2 Cd at 2.56 Å, where As had 2 Sn at 2.60 Å and 2 Cd at 2.64 Å, and lies 0.3 Å off the site. At a charge of −1, it has 1 Sn at 2.00 Å and 2 Cd at 2.27 to 2.33 Å, where As had 2 Sn at 2.60 Å and 2 Cd at 2.64 Å (of which 1 Sn is now 2.84 Å away), and lies 0.7 Å off the site.", "The level (+1/−1) lies so near the conduction-band bottom that the charge −1 may not be stable.", "Another form of this crystal is 2 meV per atom lower, so this one may be unstable to a distortion that this supercell can't hold.", "The remaining notes are on the crystal's structure and ground state.", "In r²SCAN+rVV10, a gap as narrow as this crystal's is often half the real one, or less."]}, "run_times": {"this_property": ["Our DFT code, r²SCAN single point, 2 runs (8 atoms): 11 s (48 k-points) and 15 s (200 k-points) on 4 vCPUs (AMD EPYC).", "Our DFT code, r²SCAN single point with band energies (8 atoms, 135 k-points, bands at 115 k-points): 12 s on 16 vCPUs (AMD EPYC).", "Our DFT code, r²SCAN single point with band energies, 2 runs (8 atoms, bands at 4 k-points): 9 s (5×5×5 k-mesh) and 16 s (135 k-points) on 4 vCPUs (AMD EPYC).", "Our DFT code, HSE06 single point (8 atoms, 75 k-points): 52 s on 16 vCPUs (AMD EPYC).", "Our DFT code, r²SCAN DFPT permittivity and Born charges with their ground state (8 atoms, 48 k-points): 4.8 min on 4 vCPUs (AMD EPYC).", "Our DFT code, r²SCAN DFPT Γ-point phonons with their ground state (8 atoms, 48 k-points): 12 min on 16 vCPUs (AMD EPYC).", "pydefect, finite-size charge corrections, 10 runs: 2 s each on 4 vCPUs, summing to 20 s.", "Its runs, timed or not, include those on the perfect crystal, and the semilocal search for the defect's structures."]}}